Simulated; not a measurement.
{"formula": "Zr5Ru19P12", "space_group": "P-62m", "property": "plasma frequency and Fermi velocity", "method": {"name": "r²SCAN", "program": "The DFT code and BoltzTraP2 26.3.1", "known_error": "In our tests on 28 metals, its plasma frequencies missed the measured ones by 13% in the median and were mostly too high, most of all in the magnets Fe and FeSn, at 1.7 and 2.6 times the measured."}, "notes": ["BoltzTraP2 interpolated the bands from 272 irreducible k-points. The sums over the Fermi surface are at 300 K, without spin–orbit coupling. The plasma frequency is Drude's, unscreened. All electrons are taken to have one mean free path λ, which isn't calculated. Correlations that make electrons heavier are left out."], "values": {"plasma_frequency_eV": 1.79, "rms_fermi_velocity_1e5_m_per_s": 1.91, "resistivity_times_mean_free_path_1e-16_ohm_m2": 31.1, "lowest_plasma_frequency_eV": 1.01, "highest_plasma_frequency_eV": 2.76, "resistivity_times_mean_free_path_along_best_axis_1e-16_ohm_m2": 13.6, "resistivity_times_mean_free_path_along_worst_axis_1e-16_ohm_m2": 88.5}, "structure": {"cell": {"a": 12.334, "c": 3.891}, "sites": [["Zr", "2c", "1/3", "2/3", 0], ["Zr", "3g", 0.1897, 0, 0.5], ["Ru", "1a", 0, 0, 0], ["Ru", "3f", 0.5556, 0, 0], ["Ru", "3g", 0.7209, 0, 0.5], ["Ru", "6j", 0.1843, 0.8101, 0], ["Ru", "6k", 0.1281, 0.4942, 0.5], ["P", "3f", 0.3707, 0, 0], ["P", "3f", 0.8194, 0, 0], ["P", "6k", 0.1728, 0.6938, 0.5]], "relaxed_in": "r²SCAN", "starting_structure": "a calculated one from the Materials Cloud three-dimensional crystals database, as copied in the data set Massive Atomic Diversity"}, "ground_state": {"method": "r²SCAN", "program": "dft", "energy_above_hull_meV_per_atom": 0, "magnetic_order": "none"}, "notes_on_the_results": {"notes": ["The plasma frequency is 1.01 eV in the ab plane and 2.76 along c, with a root mean square of 1.79. On their own k-mesh, these sums have 0.48 states per eV and atom at the Fermi level.", "The resistivity times λ is 88.5 × 10⁻¹⁶ Ω m² in the ab plane and 13.6 along c, with a harmonic mean of 31.1."]}, "run_times": {"this_property": ["r²SCAN single point with band energies, 7 runs (36 atoms, 160 k-points): from 64 s (bands at 28 k-points) to 6.1 min (bands at 320 k-points) on 16 vCPUs (AMD EPYC), summing to 21 min.", "BoltzTraP2, band interpolation and Boltzmann transport, 4 runs (36 atoms, 13 bands): from 3 s (130 irreducible k-points) to 4 s (272 irreducible k-points) on 4 vCPUs (AMD EPYC), summing to 15 s.", "Together these used 5.7 vCPU-hours."]}}